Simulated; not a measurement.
{"material": "amorphous Sn₁₃Se₈₇", "nominal_atomic_percent": {"Se": 87.0, "Sn": 13.0}, "how_its_cells_were_made": "A learned potential (a NEP) cooled 6 melts of about 100 atoms (starting temperature 1200 K) at 0.7 K/ps, under 0.3 GPa, and another, PET-MAD, annealed them. VASP, in r²SCAN+rVV10 without spin, then relaxed each glass's atoms and volume at 0 K. The melts were cooled under a load, which was chosen to bring six trial glasses near their measured densities. So fast a quench leaves more disorder than a real glass has, and the composition may really crystallise or unmix.", "cell": "Number 1 of 6. One cell's values scatter about the glass's.", "atoms_in_the_cell": {"Se": 87, "Sn": 13}, "structure": {"method": "A learned potential's quench, last relaxed in r²SCAN+rVV10 by our DFT code.", "cubic_cell_side_angstrom": 14.594, "positions_angstrom": {"Se": [[13.45, 6.13, 0.66], [3.31, 0.6, 10.35], [6.52, 9.21, 2.22], [8.09, 6.18, 7.22], [2.77, 0.86, 5.23], [3.87, 0.9, 14.56], [8.26, 8.56, 9.57], [10.9, 13.43, 1.51], [7.87, 13.74, 7.45], [13.23, 1.35, 0.28], [1.31, 3.54, 0.71], [10.76, 8.12, 5.16], [1.47, 5.47, 8.37], [3.09, 7.73, 5.68], [2.61, 5.5, 14.46], [2.53, 0.32, 3.02], [13.92, 1.87, 3.94], [12.25, 7.39, 13.67], [12.28, 4.72, 6.72], [12.44, 9.57, 5.98], [5.21, 3.41, 8.33], [6.68, 1.38, 4.84], [4.47, 11.68, 12.83], [9.73, 5.12, 12.01], [12.04, 3.0, 2.99], [8.53, 1.34, 14.26], [7.62, 8.66, 13.17], [0.73, 5.03, 4.04], [2.06, 7.78, 2.86], [13.75, 12.8, 3.89], [7.91, 6.9, 3.78], [10.43, 9.42, 1.03], [3.22, 7.16, 11.24], [9.06, 3.54, 10.38], [9.8, 0.06, 6.38], [5.81, 13.67, 4.51], [4.73, 13.82, 2.55], [7.88, 10.13, 5.45], [10.67, 1.81, 7.62], [6.24, 6.55, 10.37], [3.67, 3.12, 5.3], [3.03, 11.8, 9.27], [5.46, 3.83, 12.76], [12.53, 12.18, 0.32], [0.6, 1.73, 7.4], [4.03, 7.74, 13.42], [4.76, 6.06, 5.17], [11.74, 7.25, 3.22], [5.68, 0.5, 10.7], [14.33, 0.57, 12.94], [8.86, 6.0, 1.86], [3.06, 9.9, 2.26], [7.03, 5.03, 0.78], [3.33, 13.13, 7.38], [7.86, 4.98, 5.24], [5.16, 10.79, 9.69], [14.02, 2.71, 9.2], [2.59, 2.73, 10.96], [2.74, 11.78, 5.53], [8.81, 1.63, 1.94], [3.66, 7.96, 8.0], [11.7, 12.83, 7.8], [13.97, 4.13, 11.89], [9.38, 8.47, 11.71], [9.89, 9.7, 8.3], [6.89, 11.31, 1.12], [1.27, 11.23, 1.57], [14.41, 8.29, 6.03], [2.15, 12.23, 12.64], [14.48, 13.61, 9.6], [8.89, 12.5, 11.27], [12.93, 0.06, 5.05], [9.11, 0.25, 10.93], [7.67, 13.71, 14.12], [3.52, 6.19, 1.9], [0.39, 11.6, 5.51], [9.27, 11.86, 4.57], [12.3, 7.36, 9.65], [10.18, 4.05, 14.06], [1.14, 8.21, 11.13], [13.09, 11.72, 9.46], [11.31, 0.66, 11.63], [6.66, 2.35, 2.79], [5.41, 9.61, 7.69], [5.85, 10.08, 4.32], [12.58, 10.24, 1.61], [1.08, 10.6, 13.88]], "Sn": [[9.38, 12.14, 8.81], [13.72, 6.66, 11.67], [6.29, 6.31, 13.2], [5.36, 14.09, 13.05], [9.29, 11.47, 2.03], [1.42, 3.9, 6.28], [6.51, 3.97, 10.47], [12.82, 3.83, 14.21], [13.78, 6.52, 7.76], [1.89, 1.99, 13.33], [12.42, 0.66, 9.28], [12.8, 5.16, 4.27], [5.55, 5.91, 7.7]]}}, "density": {"method": "The volume that VASP's r²SCAN+rVV10 gave after the learned potential's quench.", "known_error": "It was about 4% under the measured density in 32 chalcogenide glasses and films.", "g_per_cm3": 4.49}, "thermal_conductivity": {"method": "Calculated by the harmonic theory of Allen and Feldman, in r²SCAN+rVV10 without spin, by our plane-wave PAW DFT code. That relaxed the cell's atoms again at its volume, to 0.003 eV/Å, and found its force constants by perturbation theory, at 300 eV and Γ. They were interpolated to 4×4×4 wavevectors, with the long-ranged forces of the Born charges. A mode's diffusivity sums its couplings to the others by the heat flux, and we gave that sum's delta function a Gaussian's standard deviation of 0.34 meV, which is four spacings of the lower half of the modes. The modes have Bose–Einstein statistics, and the structure is frozen at every temperature. Anharmonicity, the long free paths of sound waves, any electrons' heat and a film's interfaces are left out.", "known_error": "It usually reads low, and it failed its check on changes. For about 35 chalcogenide glasses and films at room temperature, it gave a median of about 0.75 of the measured value, and 0.6 to 1.15 for eight in ten. Most bulk selenides read about 0.7, as did Ge₂Sb₂Te₅, the best-measured film, while one laboratory's films and two Te-rich glasses mostly read high. It followed the changes among bulk Ge–Ga–Se glasses, but among like tellurides it did worse than assuming none. Other temperatures are unchecked, and many such glasses soften or crystallise below 600 K.", "cautions": ["Some of these results are doubtful; see the notes after them."], "at_300_k_w_per_m_k": 0.132, "along_x_y_and_z_at_300_k_w_per_m_k": [0.131, 0.122, 0.141], "by_temperature_w_per_m_k": {"100 K": 0.122, "150 K": 0.128, "200 K": 0.13, "250 K": 0.131, "300 K": 0.132, "400 K": 0.132, "500 K": 0.133, "600 K": 0.133}, "notes_on_the_results": {"cautions": ["In this cell, some interpolated modes away from Γ are imaginary, and are left out."]}}, "dielectric_response": {"method": "Perturbation theory in r²SCAN+rVV10 by our DFT code, on one shifted k-point, with the ions' part from the harmonic modes at Γ. One soft mode can dominate that part in a cell.", "known_error": "These weren't checked against measurements, and defect levels in a quenched cell's gap can inflate them. In 99 chalcogenide cells the electronic constant was a median 6% above that of a method in VASP, and the static one 9%.", "electronic_dielectric_constant": 7.97, "static_dielectric_constant": 27.6, "mean_born_charges_e": {"Se": -0.44, "Sn": 2.95}}, "run_times": ["r²SCAN+rVV10 relaxation, perturbation theory with a field and Allen–Feldman sums in our DFT code (100 atoms): 1,174 s on 16 vCPUs (AMD EPYC)."]}